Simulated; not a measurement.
{"fragment": "cyclo[CCCHCHCH]", "formula": "C5H3", "face": "Ni₂Al₃(10-11)", "about": "Part of a network of reactions for the thermal atomic layer deposition of Ni2Al3 on itself. The slab was cut from the crystal at rev-vdW-DF2's lattice (a = 4.023, c = 4.895 Å), and is 8.5 Å thick, with its lowest 56% of atoms held and Al outermost. In rev-vdW-DF2 it had the lowest surface energy of 27 endings of 9 low-index faces that aren't polar, each in its smallest cell, at chemical potentials midway between those of the film's equilibria with its two neighbouring solids. In rev-vdW-DF2's tests of this slab with Cl, CO and an adatom, a finer k-mesh than the energies' moved an energy of adsorption by up to 0.01 eV (0.9%), a wider cell (where the site was the same) by 0.01 eV (0.9%), and more held layers by 0.04 eV (2.9%), where the percentages are of those energies' mean size.", "method": "Plane-wave PAW DFT. rev-vdW-DF2 made the structures and vibrations, from starts that learned potentials proposed, and r²SCAN+rVV10, optB88-vdW and RPBE are single points on those structures. optB88-vdW is close kin to rev-vdW-DF2, so their agreement shows little, and RPBE has no dispersion, so it binds large fragments too weakly. A star marks what is adsorbed. Each fragment is alone in its cell on a clean face, where a film that grows is crowded and rough. Energies are electronic, with no zero-point energy unless they say so. The slab is Al60Ni30, with its lowest 50 atoms held, in a cell of 1.21 nm² by 27.5 Å, with a dipole correction. Its k-mesh is 2×2 shifted for structures and 3×3 for energies, which are extrapolated from a Gaussian smearing of 0.2 eV. Each energy had a search for lower electronic states. rev-vdW-DF2's also tested for a magnet, and the other methods have spin only where it found one. Free molecules and solids were relaxed in rev-vdW-DF2 too, in cells and meshes of their own, and each method has one cutoff for them and the slab. Atoms count as bonded within 1.22 times the sum of their covalent radii plus 0.1 Å, and hollows of different stacking aren't told apart. Wavenumbers are with the slab held still, so by the reduced mass the stretch of a bond to one of its atoms is too low, by up to about half where that atom is much the lighter.", "search": "The learned potential PET-MAD relaxed 112 starts, which were made by docking it at random sites. It then tried 96 changes to the lowest. Another learned potential relaxed 144 more starts. DFT relaxed 4 of the proposed structures.", "known_errors": ["Against 9 binding energies of H, O and small molecules on Ru, Rh and Ir, derived from measurements, the mean absolute error was 0.33 eV (29% of the mean size) in rev-vdW-DF2, 0.49 (43%) in r²SCAN+rVV10, 0.33 (29%) in optB88-vdW and 0.29 (25%) in RPBE. In rev-vdW-DF2, all of them were too strong. RPBE's error is mostly that of NH₃ and two alkanes, which it binds too weakly or not at all. In rev-vdW-DF2, 7 differences between them of over 0.2 eV (0.61 on average) were 25% off, and 100% had the right sign. So rev-vdW-DF2 missed our pass mark (0.2 eV and 25%, with differences under 50% off and 85% right in sign). Trends between faces are barely tested. No measured case had a halogen, a precursor or a large ligand, or was on Mo or a compound.", "A random 75 early fragments were searched again, about three times as hard and from another seed. In rev-vdW-DF2 that found a state over 0.1 eV lower (3% of a mean formation energy) in 6 of them, by at most 0.8 eV. The larger ones among them had had about 50 to 65 starts on PET-MAD, where later ones have 112."], "formation_energy_eV": {"reaction": "5 CH4(g) → cyclo[CCCHCHCH]* + 8.5 H2(g)", "rev-vdW-DF2": 4.84, "r²SCAN+rVV10": 5.46, "optB88-vdW": 4.73, "RPBE": 6.18, "range": "1.45 eV, 27% of their mean size (0.73 eV without RPBE)", "signs": "agree"}, "in_rev-vdW-DF2": {"bonded": "C to 2 Al (×2); C to 1 Al", "bonds_to_the_slab_Å": {"C1–Al(s)": [1.98, 2.19], "C2–Al(s)": [2.01, 2.12], "C3–Al(s)": [2.43]}, "own_bonds_Å": {"C1–C2": 1.46, "C2–C3": 1.44, "C3–H4": 1.09, "C3–C5": 1.41, "C5–H6": 1.09, "C1–C7": 1.44, "C5–C7": 1.41, "C7–H8": 1.09}, "bader_charge_e": -2.36, "bader_charges_e": {"C1": -1.04, "C2": -1.02, "C3": -0.2, "H4": 0.03, "C5": -0.05, "H6": 0.04, "C7": -0.14, "H8": 0.03}, "work_function_eV": {"clean": 3.87, "with_it": 3.82}, "largest_move_of_a_slab_atom_Å": 0.26, "wavenumbers_cm-1": "74 145 225 241 265 325 578 626 739 809 835 862 872 1019 1047 1085 1120 1187 1285 1377 1395 3066 3088 3118", "poses_and_their_eV_above_it_on_the_structures_mesh": [["C to 2 Al (×2); C to 1 Al", 0.0], ["C to 2 Al (×2)", 0.38]], "structure_Å": "C1 0.00 0.00 1.43; C2 -0.39 1.41 1.38; C3 0.39 2.08 2.39; H4 0.30 3.14 2.66; C5 1.20 1.14 3.05; H6 1.89 1.36 3.86; C7 0.97 -0.13 2.48; H8 1.44 -1.06 2.81; Al(s) 1.63 -0.34 0.01; Al(s) -1.04 -1.02 0.09; Al(s) -1.85 1.86 0.08; Al(s) 0.88 2.44 0.04"}, "run_times": ["a search for a fragment's poses with the learned potential PET-MAD (98 atoms): 945 s on 16 vCPUs (Intel Xeon).", "relaxations with a learned potential, and not DFT (98 atoms): 26 s on one shared H100.", "rev-vdW-DF2 relaxation of a slab, 5 runs (90 to 98 atoms): 31 to 160 s each on 16 vCPUs (AMD EPYC, Intel Xeon).", "rev-vdW-DF2 single point on a slab, with a search for lower electronic states, 3 runs (90 to 98 atoms): 22 to 728 s each on 16 vCPUs (AMD EPYC, Intel Xeon).", "r²SCAN+rVV10 single point on a slab, with a search for lower electronic states, 2 runs (90 to 98 atoms): 179 to 209 s each on 16 vCPUs (AMD EPYC, Intel Xeon).", "optB88-vdW single point on a slab, with a search for lower electronic states, 2 runs (90 to 98 atoms): 123 to 157 s each on 16 vCPUs (Intel Xeon).", "RPBE single point on a slab, with a search for lower electronic states, 2 runs (90 to 98 atoms): 44 to 205 s each on 16 vCPUs (Intel Xeon).", "rev-vdW-DF2 force constants of an adsorbate by finite differences in the DFT code, 2 runs (98 atoms): 396 to 494 s each on 16 vCPUs (AMD EPYC, Intel Xeon)."]}